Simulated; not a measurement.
{"formula": "Sr2Ge", "space_group": "Pnma", "property": "orbital make-up of the electronic states", "method": {"name": "r²SCAN, with Löwdin's projections of the states", "program": "our DFT code", "known_error": "In our tests on 61 crystals, our DFT code and VASP agreed within 0.05 eV on a centre and 1 point on a share nine times in ten, but another choice of orbitals often changes a share by 10 to 60% of itself, and typically moves a centre by 0.1 eV, or by 0.3 for an early metal's d and 0.7 for a metal's p."}, "notes": ["Our DFT code projects the states on free atoms' orbitals, made orthogonal by Löwdin's method, and our own script averages over energy, so counts and shares are approximate.", "A shell's centre is the mean energy of the middle 80% of its filled states, over all its element's atoms, and its marks are the means around their 10% and 90% points. Its count includes its share of the bonds, so a formally empty shell has one too.", "Energies are from the valence-band top, and states are counted down to −17 eV. A shell may have gaps between its marks, so its centre is a mean and needn't be a level. Weight in a distant band can pull a mark far out, and the centre too.", "The shares of the highest filled and the lowest empty state are means over any states that are degenerate with them. Those within 0.3 eV can differ, since a flatter band nearby can outweigh that state.", "The rest of the states lies in shells that aren't named, such as most elements' outer s, or in no orbital, as between the atoms. Most metals' empty p shells aren't projected on, so their neighbours' counts and shares take in part of that weight.", "The empty d shell of Sr is projected on for the shares, and not for the counts.", "The d shell of Sr is wide enough to take in part of the neighbours' states, so its weight in the filled states can be too high."], "structure": {"cell": {"a": 8.158, "b": 5.163, "c": 9.598}, "sites": [["Sr", "4c", 0.0178, 0.25, 0.1733], ["Sr", "4c", 0.1503, 0.25, 0.5791], ["Ge", "4c", 0.2532, 0.25, 0.8992]], "relaxed_in": "r²SCAN", "starting_structure": "a measured one from the Crystallography Open Database"}, "values": {"filled_shells": {"Ge 4s": {"electrons_per_atom": 1.7, "centre_eV": -7.13, "lower_mark_eV": -7.4, "upper_mark_eV": -6.4}, "Ge 4p": {"electrons_per_atom": 4.4, "centre_eV": -0.85, "lower_mark_eV": -1.9, "upper_mark_eV": -0.3}}, "shares_within_0.3_eV_of_the_valence_band_top_percent": {"Ge 4p": 65, "Sr 4d": 30, "the rest": 4}, "shares_within_0.3_eV_of_the_conduction_band_bottom_percent": {"Sr 4d": 82, "Ge 4p": 7, "Ge 4s": 1, "the rest": 10}, "shares_of_the_highest_filled_state_percent": {"Ge 4p": 89, "Sr 4d": 6, "the rest": 5}, "shares_of_the_lowest_empty_state_percent": {"Sr 4d": 85, "Ge 4p": 1, "Ge 4s": 1, "the rest": 13}}, "ground_state": {"method": "r²SCAN", "program": "our DFT code", "energy_above_hull_meV_per_atom": 0, "magnetic_order": "none"}, "notes_on_the_results": {"notes": ["The remaining notes are on the crystal's structure and ground state.", "At its size, the gap in r²SCAN is typically 20 to 40% too narrow, by our tests, and can be under half the real one."]}, "run_times": {"this_property": ["Our DFT code, r²SCAN single point with density of states, 2 runs (12 atoms, 72 k-points, 462-point k-mesh for the density of states): 30 to 40 s each on 16 vCPUs (AMD EPYC).", "Of these, the runs added for the analysis of the shells used 8.0 vCPU-minutes.", "Of these, the runs added for the analysis of the band edges used 11 vCPU-minutes."]}}